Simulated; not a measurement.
{"formula": "Li2YBiTe4", "space_group": "P2/m", "property": "refractive index and optical absorption", "method": {"name": "r²SCAN+rVV10 by independent particles, moved to HSE06's gap, without excitons, local fields, phonons or spin–orbit coupling", "program": "dft", "known_error": "In our tests on 54 crystals with direct gaps over 1.2 eV, it missed the refractive index measured below the gap by 3% on average, while Abbe numbers were about a quarter too high, and absorption near the edge was often only half the measured."}, "notes": ["If p, d or f levels of Bi and Te form a band edge, spin–orbit coupling mixes them, which can shrink the spread between polarisations.", "The onsets share the error of HSE06's gap. In our tests on 56 compounds of Tl, Pb or Bi, HSE06 without spin–orbit coupling missed the measured gap by 0.5 eV on average, and was usually too wide.", "Coordinates of k are in the reciprocal axes of the conventional cell.", "The remaining notes are on the crystal's structure and ground state.", "Without spin–orbit coupling, the gap in r²SCAN+rVV10 of a compound of Pb, Bi or Po can be far wider than the real one, as it is in PbTe and Bi₂Te₃.", "With spin–orbit coupling a gap in r²SCAN+rVV10 is usually too narrow, so it needn't be nearer the real one than the gap without."], "caution": "Some of these results are doubtful; see the notes after them.", "structure": {"cell": {"a": 7.476, "b": 4.348, "c": 7.565, "beta": 109.72}, "sites": [["Li", "1a", 0, 0, 0], ["Li", "1f", 0, 0.5, 0.5], ["Y", "1e", 0.5, 0.5, 0], ["Bi", "1g", 0.5, 0, 0.5], ["Te", "2m", 0.2439, 0, 0.7505], ["Te", "2n", 0.2393, 0.5, 0.2428]], "relaxed_in": "r²SCAN+rVV10", "starting_structure": "a calculated one from the Alexandria database"}, "values": {"refractive_index_at_long_wavelengths": 3.28, "electronic_permittivity": 10.8, "refractive_index_at_589_nm": 4.18, "refractive_index_at_589_nm_by_polarisation": {"along a": 3.98, "perpendicular to the ab plane": 4.21, "along b": 4.34}, "birefringence_at_long_wavelengths": 0.144, "birefringence_at_589_nm": 0.358, "abbe_number": null, "onset_of_direct_absorption_at_1_per_μm_eV": 2.16, "onset_above_band_gap_eV": 0.39, "onset_of_direct_absorption_at_10_per_μm_eV": 2.45, "direct_absorption_at_589_nm_per_μm": 0.4, "efficiency_of_an_ideal_solar_cell_0.5_μm_thick_by_direct_absorption_percent": 15.8}, "ground_state": {"method": "r²SCAN+rVV10", "program": "dft", "energy_above_hull_meV_per_atom": 10, "magnetic_order": "none"}, "notes_on_the_results": {"notes": ["Every transition is moved up by 0.23 eV, which makes the least direct gap 2.05 eV, as in HSE06. The band gap in HSE06 is 1.77 eV, and without phonons nothing is absorbed between the two.", "The transition across r²SCAN+rVV10's least direct gap, at the zone-boundary point k = (0, 0, 0.5), is allowed: its Kane energy 2|p|²/m is 1.53 eV, as a mean over polarisations. Another strong transition lies only 0.06 eV higher, and isn't counted.", "Some polarisation reaches 1 per μm at 2.11 eV, and at 2.26 eV all of them do, a spread of 0.15 eV. The first polarisation lies at 6° from a and the last along c, 66° apart.", "Up to 9 eV, the mean ε₂, smoothed by 0.1 eV, has a peak of 28 at 3.1 eV.", "Light of 589 nm lies above the direct gap, so the index there is the real part of a complex one, which we haven't tested and which can change fast with the wavelength. The mean index rises by 1.2134 from 656 to 486 nm, for an Abbe number of 2.6, which doesn't count, since the crystal absorbs at or near those wavelengths.", "Sunlight (AM1.5G) offers 20.5 mA/cm² above the band gap of 1.77 eV, of which a film 500 nm thick on a mirror, with no reflection at its front, absorbs 11.8 by direct transitions. With only the radiative loss of a perfect absorber with that gap, a film's efficiency would be 15.8%.", "Spin–orbit coupling, which is left out, narrows the least direct gap by 0.74 eV, and may move the onsets by as much. The absorption at 589 nm could then be much stronger. A solar cell's efficiency could be far from this one."]}, "run_times": {"this_property": ["HSE06 single point with band energies (8 atoms, 48 k-points, bands at 7 k-points): 11 s on 16 vCPUs (AMD EPYC).", "r²SCAN+rVV10 single point with independent-particle optics (8 atoms, 80 k-points, 95 bands, k·p interpolation between the k-points): 73 s on 4 vCPUs (Intel Xeon).", "r²SCAN+rVV10 single point with independent-particle optics (8 atoms, 80 k-points, 1 k-point for the optics, 21 empty bands): 37 s on 4 vCPUs (Intel Xeon).", "Together these used 10 vCPU-minutes."]}}